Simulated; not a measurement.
{"formula": "BaCaCo2Fe2O7", "space_group": "P1", "property": "orbital make-up of the electronic states", "method": {"name": "r²SCAN+U (U = 2.3 eV on Co and 2.5 eV on Fe), with Löwdin's projections of the states", "program": "our DFT code", "known_error": "In our tests on eleven compounds of Cr to Ni, VASP's U, which acts on other orbitals than our DFT code's, gave the d states 1 to 9 points more of the valence edge, in one made the lowest empty state another band's, and moved the d states' centre up by up to 0.4 eV and the anion's p down by up to 0.6 in the five where those were compared, while another choice of orbitals often changes a share by 10 to 60% of itself."}, "notes": ["Our DFT code projects the states on free atoms' orbitals, made orthogonal by Löwdin's method, and our own script averages over energy, so counts and shares are approximate.", "A shell's centre is the mean energy of the middle 80% of its filled states, over all its element's atoms, and its marks are the means around their 10% and 90% points. Its count includes its share of the bonds, so a formally empty shell has one too.", "What a shell has below the lowest energy that is counted, as in the 2s bands of N, O and F, is left out, so its count can be short.", "Energies are from the valence-band top, and states are counted down to −12 eV, or −17 for Ba 5p. A shell may have gaps between its marks, so its centre is a mean and needn't be a level. Weight in a distant band can pull a mark far out, and the centre too.", "The U lowers the filled states of the shell that it acts on and raises the empty ones, so these figures depend on its size.", "The shares of the highest filled and the lowest empty state are means over any states that are degenerate with them. Those within 0.3 eV can differ, since a flatter band nearby can outweigh that state.", "The rest of the states lies in shells that aren't named, such as most elements' outer s, or in no orbital, as between the atoms. Most metals' empty p shells aren't projected on, so their neighbours' counts and shares take in part of that weight.", "The empty d shells of Ba and Ca are projected on for the shares, and not for the counts.", "The d shells of Ba and Ca are wide enough to take in part of the neighbours' states, so their weight in the filled states can be too high.", "These states are calculated without spin–orbit coupling, which would split Ba 5p.", "The remaining notes are on the crystal's structure and ground state.", "In our tests on oxides, the gap in r²SCAN with a U missed measured ones by 0.5 eV on average, and was about as often too wide as too narrow.", "r²SCAN+U can choose the wrong magnetic order, or give one to a crystal that really has none."], "caution": "The crystal's structure or ground state is in some doubt; see the notes after the results.", "values": {"filled_shells": {"Ba 5p": {"electrons_per_atom": 5.9, "centre_eV": -12.25, "lower_mark_eV": -12.4, "upper_mark_eV": -12.0}, "Co 3d": {"electrons_per_atom": 7.2, "centre_eV": -2.86, "lower_mark_eV": -5.4, "upper_mark_eV": -0.4}, "Fe 3d": {"electrons_per_atom": 5.8, "centre_eV": -6.16, "lower_mark_eV": -7.6, "upper_mark_eV": -2.4}, "O 2p": {"electrons_per_atom": 5.2, "centre_eV": -3.45, "lower_mark_eV": -5.9, "upper_mark_eV": -1.3}}, "shares_within_0.3_eV_of_the_valence_band_top_percent": {"Co 3d": 60, "O 2p": 35, "Fe 3d": 1, "Ca 3d": 1, "Ba 5d": 1, "the rest": 2}, "shares_within_0.3_eV_of_the_conduction_band_bottom_percent": {"Fe 3d": 83, "O 2p": 10, "Co 3d": 2, "Ca 3d": 1, "Ba 5d": 1, "the rest": 4}, "shares_of_the_highest_filled_state_percent": {"Co 3d": 56, "O 2p": 39, "Fe 3d": 2, "Ba 5d": 1, "Ca 3d": 1, "the rest": 2}, "shares_of_the_lowest_empty_state_percent": {"Fe 3d": 82, "O 2p": 10, "Co 3d": 2, "Ca 3d": 1, "the rest": 5}}, "structure": {"cell": {"a": 6.369, "b": 6.377, "c": 10.261, "alpha": 89.72, "beta": 89.83, "gamma": 60.15}, "sites": [["Ba", "1a", 0, 0, 0], ["Ba", "1a", 0.3296, 0.3375, 0.5581], ["Ca", "1a", 0.0006, 0.0026, 0.6562], ["Ca", "1a", 0.3322, 0.3367, 0.1551], ["Co", "1a", 0.0068, 0.5152, 0.8474], ["Co", "1a", 0.324, 0.8702, 0.3483], ["Co", "1a", 0.4734, 0.0132, 0.8468], ["Co", "1a", 0.5143, 0.4771, 0.8452], ["Fe", "1a", 0.6624, 0.6763, 0.5975], ["Fe", "1a", 0.6642, 0.6687, 0.0872], ["Fe", "1a", 0.8165, 0.333, 0.3453], ["Fe", "1a", 0.8656, 0.813, 0.3415], ["O", "1a", 0.1365, 0.2058, 0.3016], ["O", "1a", 0.143, 0.1899, 0.7861], ["O", "1a", 0.185, 0.6762, 0.2886], ["O", "1a", 0.1877, 0.6623, 0.7793], ["O", "1a", 0.3571, 0.8932, 0.5332], ["O", "1a", 0.437, 0.9815, 0.0361], ["O", "1a", 0.5835, 0.4389, 0.0338], ["O", "1a", 0.6579, 0.1523, 0.7786], ["O", "1a", 0.665, 0.6717, 0.7791], ["O", "1a", 0.6741, 0.6663, 0.2781], ["O", "1a", 0.6892, 0.1384, 0.292], ["O", "1a", 0.7602, 0.3676, 0.5253], ["O", "1a", 0.8763, 0.7704, 0.5225], ["O", "1a", 0.9769, 0.5854, 0.0351]], "relaxed_in": "r²SCAN+U (U = 2.3 eV on Co and 2.5 eV on Fe)", "starting_structure": "a calculated one from the Materials Project"}, "ground_state": {"method": "r²SCAN+U", "program": "our DFT code", "energy_above_hull_meV_per_atom": 15, "magnetic_order": "antiferromagnetic"}, "notes_on_the_results": {"notes": ["The highest energy at which Ba 5p holds most of the states is −12.02 eV, and the next band begins 4.00 eV above that.", "The remaining notes are on the crystal's structure and ground state.", "The crystal's relaxation began in space group Cm with 26 atoms in the primitive cell, and didn't keep that symmetry.", "The electrons with a U may settle in several states, and this is the lowest that a search found in this cell."]}, "run_times": {"this_property": ["Our DFT code, r²SCAN+U single point with density of states, 2 runs (52 atoms, 36 k-points, 270-point k-mesh for the density of states, spin-polarised): 31 to 32 min each on 16 vCPUs (Intel Xeon).", "Of these, the runs added for the analysis of the shells (methods run: r²SCAN+U) used 8.3 vCPU-hours.", "Of these, the runs added for the analysis of the band edges (methods run: r²SCAN+U) used 8.4 vCPU-hours.", "A calculation may also rest on runs that weren't added for it."]}}